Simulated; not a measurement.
{"step": "Ti(NH)F* → Ti(NH)* + F*", "face": "TiN(100)", "about": "Part of a network of reactions for the thermal atomic layer deposition of TiN on itself. The slab was cut from the crystal at rev-vdW-DF2's lattice (a = 4.230 Å), and is 6.4 Å thick, with its lowest 50% of atoms held and N and Ti outermost. In rev-vdW-DF2 it had the lowest surface energy of 6 endings with the film's own formula, of 6 low-index faces that aren't polar, each in its smallest cell. In rev-vdW-DF2's tests of this slab with Cl, CO and an adatom, a finer k-mesh than the energies' moved an energy of adsorption by up to 0.03 eV (1.4%), a wider cell (where the site was the same) by 0.010 eV (0.5%), and more held layers by 0.12 eV (6.2%), where the percentages are of those energies' mean size. Its low work function can bring the program's warning of density in the vacuum, but 7.5 Å more vacuum moved the energies of NH₃, NH₂ and Br by under 0.001 eV (0.1% of their binding). Vibrations are taken on a rigid slab, so by the reduced mass the stretch of a bond to one of its N, other than H's, can be a quarter or more too low.", "method": "Plane-wave PAW DFT in our DFT code. rev-vdW-DF2 made the structures and vibrations, from starts that learned potentials proposed, and r²SCAN+rVV10, optB88-vdW and RPBE are single points on those structures. optB88-vdW is close kin to rev-vdW-DF2, so their agreement shows little, and RPBE has no dispersion, so it binds large fragments too weakly. A star marks what is adsorbed. Each fragment is alone in its cell on a clean face, where a film that grows is crowded and rough. Energies are electronic, with no zero-point energy unless they say so. The slab is Ti48N48, with its lowest 48 atoms held, in a cell of 1.07 nm² by 22.5 Å, with a dipole correction. Its k-mesh is 2×2 shifted for structures and 3×3 for energies, which are extrapolated from a Gaussian smearing of 0.2 eV. Each energy had a search for lower electronic states. rev-vdW-DF2's also tested for a magnet, and the other methods have spin only where it found one. Wavenumbers are with the slab held still, so by the reduced mass the stretch of a bond to one of its atoms is too low, by up to about half where that atom is much the lighter. Reactants and products are each at their lowest found, and apart, from runs that aren't among those timed here. Atoms count as bonded within 1.22 times the sum of their covalent radii plus 0.1 Å, and hollows of different stacking aren't told apart.", "search": "The learned potential PET-MAD began 18 scans and 40 guesses with the bonds half made, and refined the lowest, which it also tried at 24 other places. Another learned potential climbed from 32 copies of the lowest tops. DFT tried 3 of the lowest paths, and a lower one may exist. Moves between sites and conformers are taken to be faster than the step. One calculator jumped between all these structures, which is the likely cause of any warning on its trajectory's energy.", "known_errors": ["Against 15 barriers of small molecules on Ru, Rh, Ir and NiAl, derived from measurements (three are those of functionals that match molecular beams, one of them RPBE), the mean absolute error was 0.41 eV (46% of the mean size) in rev-vdW-DF2, 0.50 (55%) in r²SCAN+rVV10, 0.35 (39%) in optB88-vdW and 0.16 (18%) in RPBE. On average rev-vdW-DF2 put the 7 from the gas 0.56 eV (77%) too low, the 5 splittings on the surface 0.29 eV (31%) too low and the 3 recombinations 0.28 eV (22%) too high. In rev-vdW-DF2, 29 differences between them of over 0.2 eV (0.87 on average) were 58% off, and 86% had the right sign. So rev-vdW-DF2 missed our pass mark (0.2 eV and 25%, with differences under 50% off and 85% right in sign). RPBE met it. Trends between faces are barely tested. No measured case had a halogen, a precursor or a large ligand, or was on Mo or a silicide.", "In all 26 whole reactions that were checked against tabulated enthalpies (of metal halides, carbonyls and RuO₄), all four methods put the way from the gaseous precursor to the film too far uphill, by a mean 1.6 to 1.9 eV a molecule (47% to 57% of the mean size). Their spread doesn't show this error, and how it's shared among the steps is unknown.", "A random 162 steps were searched again on PET-MAD alone, about three times as hard and from another seed. In rev-vdW-DF2 its top was over 0.1 eV lower (about 14% of a typical barrier) in 24, and that much higher in 11. Only 10 of the lower ones were converged saddles that lead to the products, and those were at most 0.5 eV lower.", "As a test of the program alone, VASP made r²SCAN+rVV10 single points on the same structures for 1099 steps of smaller fragments without spin. Its barriers differed from our DFT code's by a mean 0.004 eV (0.6% of their mean size), and by at most 0.03."], "outcome": "The top is a saddle that was converged on DFT's forces, with a negative curvature along its mode. DFT relaxations from its two sides gave the structures before and after it. Those could stop at 0.05 eV/Å, so either may be a shelf and no true minimum.", "top_above_the_reactants_eV": {"rev-vdW-DF2": 2.07, "r²SCAN+rVV10": 2.2, "optB88-vdW": 2.07, "RPBE": 2.05, "range": "0.15 eV, 7% of their mean size (0.13 eV without RPBE)"}, "reaction_energy_eV": {"rev-vdW-DF2": 1.42, "r²SCAN+rVV10": 1.51, "optB88-vdW": 1.42, "RPBE": 1.32, "range": "0.19 eV, 13% of their mean size (0.09 eV without RPBE)", "signs": "agree"}, "rates": {"about": "By transition-state theory, at kT/h over the highest in free energy of the top and the two sides, with no tunnelling, diffusion or count of equivalent paths. Where two fragments meet, a constant is per site, and is to be multiplied by both coverages. The adsorbate's atoms vibrate harmonically on a rigid slab, with imaginary modes and those under 50 cm⁻¹ raised to that, which understates the entropy of what is loosely bound.", "°C": [200, 300, 400], "forward": {"rev-vdW-DF2_zero_point_change_to_the_top_eV": -0.04, "rev-vdW-DF2_prefactor_over_the_top_at_300_°C_per_s": "7.7e+12", "log10_rate_constant_per_s": {"rev-vdW-DF2": [-8.8, -5.0, -2.3], "r²SCAN+rVV10": [-10.2, -6.1, -3.3], "optB88-vdW": [-8.7, -4.9, -2.2], "RPBE": [-8.6, -4.8, -2.2], "range": [1.6, 1.3, 1.1], "range_without_RPBE": [1.5, 1.2, 1.1]}}, "backward": {"rev-vdW-DF2_zero_point_change_to_the_top_eV": -0.01, "rev-vdW-DF2_prefactor_over_the_top_at_300_°C_per_s": "1.9e+12", "log10_rate_constant_per_s": {"rev-vdW-DF2": [5.4, 6.6, 7.4], "r²SCAN+rVV10": [5.0, 6.3, 7.2], "optB88-vdW": [5.4, 6.6, 7.5], "RPBE": [4.6, 5.9, 6.9], "range": [0.8, 0.7, 0.6], "range_without_RPBE": [0.4, 0.3, 0.3]}}}, "in_rev-vdW-DF2": {"apart": {"Ti(NH)F*": "Ti to 1 N and 4 Ti; F to 1 Ti; N to 1 Ti", "Ti(NH)*": "Ti to 1 N and 4 Ti; N to 1 Ti", "F*": "F to 1 Ti"}, "along_the_path": {"before": {"eV_against_the_top_on_the_structures_mesh": -2.1, "parting_Ti1–F2_Å": 1.94, "bonded": "Ti to 1 N and 4 Ti; F to 1 Ti; N to 1 Ti"}, "top": {"eV_against_the_top_on_the_structures_mesh": 0.0, "parting_Ti1–F2_Å": 3.4, "bonded": "Ti to 1 N and 4 Ti; F to 2 Ti; N to 1 Ti"}, "after": {"eV_against_the_top_on_the_structures_mesh": -0.67, "parting_Ti1–F2_Å": 4.8, "bonded": "Ti to 1 N and 4 Ti; F to 1 Ti; N to 1 Ti"}}, "at_the_top": {"bonds_to_the_slab_Å": {"Ti1–N(s)": [1.9], "Ti1–Ti(s)": [2.85, 2.89, 3.02, 3.11], "F2–Ti(s)": [2.2, 2.35], "N3–Ti(s)": [2.04]}, "own_bonds_Å": {"Ti1–N3": 1.82, "N3–H4": 1.02}, "bader_charge_e": -0.66, "bader_charges_e": {"Ti1": 1.1, "F2": -0.79, "N3": -1.33, "H4": 0.36}, "work_function_eV": {"clean": 3.17, "with_it": 3.41}, "d_band_centre_of_the_bonded_atoms_when_clean_eV": 0.79, "largest_move_of_a_slab_atom_Å": 0.23, "wavenumbers_cm-1": "155i 91 143 163 229 249 295 314 389 499 717 3420", "structure_Å": "Ti1 0.00 0.00 1.94; F2 -0.32 -3.38 1.76; N3 -0.23 1.80 2.08; H4 -0.39 2.47 2.84; Ti(s) -2.01 -0.41 -0.10; Ti(s) 0.57 -2.19 -0.06; Ti(s) -0.26 2.14 0.08; Ti(s) 2.33 0.44 -0.08; N(s) 0.16 -0.02 0.05; Ti(s) -1.04 -4.48 0.00"}}, "run_times": ["a search for a fragment's poses with the learned potential PET-MAD (100 atoms): 370 s on 16 vCPUs (Intel Xeon).", "a search for a step's saddles with the learned potential PET-MAD (100 atoms): 1,338 s on 16 vCPUs (AMD EPYC).", "rev-vdW-DF2 search for a saddle and its ends in our DFT code, with the learned potential PET-MAD choosing the steps, 2 runs (100 atoms): 1,491 to 2,556 s each on 16 vCPUs (Intel Xeon).", "rev-vdW-DF2 relaxation of a slab in our DFT code (96 atoms): 72 s on 16 vCPUs (Intel Xeon).", "rev-vdW-DF2 single point on a slab in our DFT code, with a search for lower electronic states, 3 runs (96 to 100 atoms): 50 to 317 s each on 16 vCPUs (AMD EPYC, Intel Xeon).", "r²SCAN+rVV10 single point on a slab in our DFT code, with a search for lower electronic states, 2 runs (96 to 100 atoms): 131 to 136 s each on 16 vCPUs (AMD EPYC).", "optB88-vdW single point on a slab in our DFT code, with a search for lower electronic states, 2 runs (96 to 100 atoms): 46 to 105 s each on 16 vCPUs (AMD EPYC, Intel Xeon).", "RPBE single point on a slab in our DFT code, with a search for lower electronic states, 2 runs (96 to 100 atoms): 42 to 47 s each on 16 vCPUs (AMD EPYC, Intel Xeon).", "searches for saddles and their ends with a learned potential, and not DFT (100 atoms): 23 s on one shared H100.", "rev-vdW-DF2 force constants of an adsorbate by finite differences in our DFT code (100 atoms): 441 s on 16 vCPUs (AMD EPYC)."]}